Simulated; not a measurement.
{"series": "Ru(CO)* → Ru* + CO*, on the clean faces of conductors", "what_changes": "the face", "about": "These values are gathered from the members' own records, and the series may have further members that aren't given here. A pair of members is compared in the methods that have both. The methods disagree on it if two put it in opposite orders, each by more than any stated margin, and it's otherwise too close to tell if one is within that margin. Signs are counted likewise. A percentage is null where the mean size is within the margin. Agreement between methods doesn't show that they're right.", "quantities": [{"quantity": "the reaction's energy, in eV", "methods_and_checks": ["Plane-wave PAW DFT. rev-vdW-DF2 made the structures and vibrations, from starts that learned potentials proposed, and r²SCAN+rVV10, optB88-vdW and RPBE are single points on those structures. optB88-vdW is close kin to rev-vdW-DF2, so their agreement shows little, and RPBE has no dispersion, so it binds large fragments too weakly. A star marks what is adsorbed. Each fragment is alone in its cell on a clean face, where a film that grows is crowded and rough. Energies are electronic, with no zero-point energy unless they say so. Against 9 binding energies of H, O and small molecules on Ru, Rh and Ir, derived from measurements, the mean absolute error was 0.33 eV (29% of the mean size) in rev-vdW-DF2, 0.49 (43%) in r²SCAN+rVV10, 0.33 (29%) in optB88-vdW and 0.29 (25%) in RPBE. In rev-vdW-DF2, all of them were too strong. RPBE's error is mostly that of NH₃ and two alkanes, which it binds too weakly or not at all. In rev-vdW-DF2, 7 differences between them of over 0.2 eV (0.61 on average) were 25% off, and 100% had the right sign. So rev-vdW-DF2 missed our pass mark (0.2 eV and 25%, with differences under 50% off and 85% right in sign). Trends between faces are barely tested. No measured case had a halogen, a precursor or a large ligand, or was on Mo or a compound. In all 26 whole reactions that were checked against tabulated enthalpies (of metal halides, carbonyls and RuO₄), all four methods put the way from the gaseous precursor to the film too far uphill, by a mean 1.6 to 1.9 eV a molecule (47% to 57% of the mean size). Their spread doesn't show this error, and how it's shared among the steps is unknown."], "members": [{"member": "CsCl-type RuSi(110)", "rev-vdW-DF2": 0.25, "r²SCAN+rVV10": 0.13, "optB88-vdW": 0.26, "RPBE": 0.28}, {"member": "Ru(0001)", "rev-vdW-DF2": -0.19, "r²SCAN+rVV10": -0.21, "optB88-vdW": -0.22, "RPBE": -0.22}, {"member": "Ru(10-11)", "rev-vdW-DF2": -0.08, "r²SCAN+rVV10": -0.01, "optB88-vdW": -0.09, "RPBE": -0.09}, {"member": "Ru(10-15)", "rev-vdW-DF2": -0.05, "r²SCAN+rVV10": -0.1, "optB88-vdW": -0.01, "RPBE": 0.27}, {"member": "RuAl(100)", "rev-vdW-DF2": 1.42, "r²SCAN+rVV10": 1.49, "optB88-vdW": 1.35, "RPBE": 1.37}, {"member": "RuAl(110)", "rev-vdW-DF2": -0.49, "r²SCAN+rVV10": -0.41, "optB88-vdW": -0.53, "RPBE": -0.58}], "agreement": {"margin": 0.05, "all methods but RPBE": {"on_each_member's_sign": {"agree": 4, "disagree": 0, "too_close_to_tell": 2}, "on_each_pair's_order": {"agree": 14, "disagree": 1}}, "all methods": {"on_each_member's_sign": {"agree": 4, "disagree": 1, "too_close_to_tell": 1}, "on_each_pair's_order": {"agree": 13, "disagree": 1, "too_close_to_tell": 1}}, "r²SCAN+rVV10 against rev-vdW-DF2": {"on_each_member's_sign": {"agree": 4, "disagree": 0, "too_close_to_tell": 2}, "on_each_pair's_order": {"agree": 14, "disagree": 0, "too_close_to_tell": 1}, "mean_difference": 0.005, "mean_absolute_difference_as_percent_of_the_mean_size": 16.5, "mean_absolute_difference_in_changes_between_members_as_percent_of_their_mean_size": 13.3}, "optB88-vdW against rev-vdW-DF2": {"on_each_member's_sign": {"agree": 5, "disagree": 0, "too_close_to_tell": 1}, "on_each_pair's_order": {"agree": 14, "disagree": 0, "too_close_to_tell": 1}, "mean_difference": -0.0167, "mean_absolute_difference_as_percent_of_the_mean_size": 8.1, "mean_absolute_difference_in_changes_between_members_as_percent_of_their_mean_size": 6.6}, "RPBE against rev-vdW-DF2": {"on_each_member's_sign": {"agree": 5, "disagree": 0, "too_close_to_tell": 1}, "on_each_pair's_order": {"agree": 13, "disagree": 0, "too_close_to_tell": 2}, "mean_difference": 0.0283, "mean_absolute_difference_as_percent_of_the_mean_size": 21.4, "mean_absolute_difference_in_changes_between_members_as_percent_of_their_mean_size": 21.2}}}, {"quantity": "the barrier, as the rise from the reactants to the highest of them, the top and the products, in eV", "methods_and_checks": ["Plane-wave PAW DFT. rev-vdW-DF2 made the structures and vibrations, from starts that learned potentials proposed, and r²SCAN+rVV10, optB88-vdW and RPBE are single points on those structures. optB88-vdW is close kin to rev-vdW-DF2, so their agreement shows little, and RPBE has no dispersion, so it binds large fragments too weakly. A star marks what is adsorbed. Each fragment is alone in its cell on a clean face, where a film that grows is crowded and rough. Energies are electronic, with no zero-point energy unless they say so. Against 15 barriers of small molecules on Ru, Rh, Ir and NiAl, derived from measurements (three are those of functionals that match molecular beams, one of them RPBE), the mean absolute error was 0.41 eV (46% of the mean size) in rev-vdW-DF2, 0.50 (55%) in r²SCAN+rVV10, 0.35 (39%) in optB88-vdW and 0.16 (18%) in RPBE. On average rev-vdW-DF2 put the 7 from the gas 0.56 eV (77%) too low, the 5 splittings on the surface 0.29 eV (31%) too low and the 3 recombinations 0.28 eV (22%) too high. In rev-vdW-DF2, 29 differences between them of over 0.2 eV (0.87 on average) were 58% off, and 86% had the right sign. So rev-vdW-DF2 missed our pass mark (0.2 eV and 25%, with differences under 50% off and 85% right in sign). RPBE met it. Trends between faces are barely tested. No measured case had a halogen, a precursor or a large ligand, or was on Mo or a silicide. In all 26 whole reactions that were checked against tabulated enthalpies (of metal halides, carbonyls and RuO₄), all four methods put the way from the gaseous precursor to the film too far uphill, by a mean 1.6 to 1.9 eV a molecule (47% to 57% of the mean size). Their spread doesn't show this error, and how it's shared among the steps is unknown."]}]}